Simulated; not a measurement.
{"material": "MgS₀.₄₃₇₅Te₀.₅₆₂₅/Al₀.₈₇₅Ga₀.₁₂₅P₀.₀₆₂₅Sb₀.₉₃₇₅ on GaSb(110)", "family": "junctions between semiconductors of different families", "design": {"substrate": "GaSb", "face": "110", "first": "MgS0.4375Te0.5625", "second": "Al0.875Ga0.125P0.0625Sb0.9375"}, "junction": "MgS₀.₄₃₇₅Te₀.₅₆₂₅/Al₀.₈₇₅Ga₀.₁₂₅P₀.₀₆₂₅Sb₀.₉₃₇₅ on GaSb(110)", "substrate": "GaSb", "face": "110", "method": "VASP. Each layer is strained to the substrate's lattice and relaxed in r²SCAN+rVV10. Its band edges are HSE06's, plus the shift that spin–orbit coupling gives the valence edge in r²SCAN. A superlattice of the two, relaxed in r²SCAN, lines them up. An alloy's conduction edge is the centre of its lowest unfolded valley. Its valence edge comes from the centre of its cell's three top levels, split again by the standard three-band formula, with its parents' calculated splitting under this strain and the cell's own strength of spin–orbit coupling.", "check_against_measurements": {"summary": "Against 14 measured junctions between families, the barrier for holes missed by 0.38 eV on average and by up to 0.75. Ten have germanium or its tin alloy as one side, six of them from one laboratory, and all ten steps came out too large in size. Only two join a III–V to a II–VI, and both came out about 0.2 eV too small. The other two, with silicon and copper chloride, came out 0.6 eV too small, and silicon-rich layers were left out of these rules after that was seen. Ten were measured on (001), where the offset depends on the interface's make-up, and all were calculated on (110). Barriers for electrons missed by 0.34 on average, their changes were no better than predicting none, and the gaps weren't scored.", "properties": {"barrier for holes": {"bar": "missed, with values 0.38 eV off on average against a bar of 0.34, though its error in a change is 0.17 where predicting no change has 0.49", "least_change_taken_as_resolved": "0.65 eV"}}, "failed": {"barrier for electrons": "an error in a change of 0.34 eV, against a bar of 0.17 and 0.33 for predicting no change"}}, "limits": "The atoms are at rest and the interfaces abrupt. Each layer is taken as coherent and uniform, whether or not it could be grown so. This method's gaps are mostly too small, by up to about 0.3 eV in cubic III–V compounds, 0.5 in cubic II–VI ones and 0.9 in ZnO, so it can close a narrow gap that is really open. Real interfaces between families mix and dope each other, which is left out. Against the centre of the top levels in cells of 256 atoms, in r²SCAN without spin–orbit coupling, an alloy's valence edge was mostly within 0.04 eV, but up to 0.12 too low in alloys of very unlike anions, whose highest, partly localised level lay up to 0.18 above it. The small cell also mixes the valleys, so the conduction edge can lie 0.3 eV above the cell's lowest level, and is then uncertain by about 0.1.", "definition": "A barrier is the step in energy that a carrier meets in passing from the first layer into the second, as the mean of the superlattice's two interfaces. For electrons it is the second layer's conduction edge less the first's, and for holes the first layer's valence edge less the second's.", "barriers_eV": {"HSE06": {"electrons": 0.168, "holes": -1.518}, "HSE06 with spin–orbit coupling": {"electrons": 0.168, "holes": -1.552}}, "alignment_as_calculated": "of type II, with electrons in the first layer and holes in the second, whose edges lie 1.27 eV apart, though its smaller barrier is near enough to zero for the method's error to change the type", "first_layer": {"material": "MgS0.4375Te0.5625", "cell": "one special quasirandom structure of 32 atoms", "unstrained_a_by_Vegards_law_A": 6.1, "mean_strain_in_plane_percent": 0.15, "strain_along_growth_axis_percent": -0.29, "mean_tensile_stress_in_plane_GPa": 0.5, "mean_bond_lengths_A": {"Mg–S": 2.493, "Mg–Te": 2.773}, "band_gap_eV": {"HSE06": 2.982, "HSE06 with spin–orbit coupling": 2.817}, "HSE06_valleys_above_conduction_edge_eV": {"Γ": [0.0], "X": [0.43, 0.42, 0.38], "Δ": [0.6, 0.6, 0.55], "L": [1.24, 1.24, 1.23, 1.24]}, "splitting_of_top_two_valence_bands_from_its_parents_under_this_strain_eV": 0.01, "small_cells_own_highest_level_above_the_valence_edge_eV": 0.087, "structure_before_relaxing": {"cell_A": [[8.639, 0.0, 0.0], [0.0, 12.218, 0.0], [0.0, 0.0, 8.619]], "symbols": ["Mg", "S", "Mg", "S", "Mg", "Te", "Mg", "Te", "Mg", "S", "Mg", "S", "Mg", "Te", "Mg", "S", "Mg", "Te", "Mg", "Te", "Mg", "Te", "Mg", "Te", "Mg", "S", "Mg", "S", "Mg", "Te", "Mg", "Te"], "positions_A": [[0.0, 0.0, 1.077], [0.0, 1.527, 3.232], [2.16, 3.054, 3.232], [2.16, 4.582, 1.077], [0.0, 0.0, 5.387], [0.0, 1.527, 7.542], [2.16, 3.054, 7.542], [2.16, 4.582, 5.387], [0.0, 6.109, 1.077], [0.0, 7.636, 3.232], [2.16, 9.164, 3.232], [2.16, 10.691, 1.077], [0.0, 6.109, 5.387], [0.0, 7.636, 7.542], [2.16, 9.164, 7.542], [2.16, 10.691, 5.387], [4.32, 0.0, 1.077], [4.32, 1.527, 3.232], [6.48, 3.054, 3.232], [6.48, 4.582, 1.077], [4.32, 0.0, 5.387], [4.32, 1.527, 7.542], [6.48, 3.054, 7.542], [6.48, 4.582, 5.387], [4.32, 6.109, 1.077], [4.32, 7.636, 3.232], [6.48, 9.164, 3.232], [6.48, 10.691, 1.077], [4.32, 6.109, 5.387], [4.32, 7.636, 7.542], [6.48, 9.164, 7.542], [6.48, 10.691, 5.387]]}, "structure_after_relaxing": {"cell_A": [[8.639, 0.0, 0.0], [0.0, 12.218, 0.0], [0.0, 0.0, 8.602]], "symbols": ["Mg", "S", "Mg", "S", "Mg", "Te", "Mg", "Te", "Mg", "S", "Mg", "S", "Mg", "Te", "Mg", "S", "Mg", "Te", "Mg", "Te", "Mg", "Te", "Mg", "Te", "Mg", "S", "Mg", "S", "Mg", "Te", "Mg", "Te"], "positions_A": [[0.006, -0.208, 1.262], [0.075, 1.404, 3.157], [1.966, 3.015, 3.042], [2.117, 4.641, 1.178], [0.221, -0.032, 5.167], [0.054, 1.398, 7.572], [2.138, 3.24, 7.739], [2.147, 4.628, 5.307], [0.17, 6.165, 1.262], [0.076, 7.759, 3.154], [2.173, 9.175, 3.206], [2.123, 10.643, 1.18], [0.005, 6.365, 5.186], [0.064, 7.728, 7.591], [2.126, 9.532, 7.534], [2.131, 10.614, 5.272], [4.316, -0.369, 1.148], [4.259, 1.465, 3.176], [6.678, 2.8, 3.211], [6.484, 4.643, 1.15], [4.144, -0.199, 5.332], [4.231, 1.387, 7.593], [6.454, 3.023, 7.514], [6.494, 4.643, 5.281], [4.107, 6.134, 1.269], [4.27, 7.764, 3.141], [6.505, 8.969, 3.037], [6.517, 10.645, 1.205], [4.314, 6.356, 5.164], [4.257, 7.755, 7.588], [6.507, 9.341, 7.737], [6.542, 10.626, 5.277]]}}, "second_layer": {"material": "Al0.875Ga0.125P0.0625Sb0.9375", "cell": "one special quasirandom structure of 32 atoms", "unstrained_a_by_Vegards_law_A": 6.114, "mean_strain_in_plane_percent": -0.08, "strain_along_growth_axis_percent": 0.05, "mean_tensile_stress_in_plane_GPa": -0.1, "mean_bond_lengths_A": {"Al–P": 2.446, "Al–Sb": 2.663, "Ga–Sb": 2.649}, "band_gap_eV": {"HSE06": 1.632, "HSE06 with spin–orbit coupling": 1.434}, "HSE06_valleys_above_conduction_edge_eV": {"Δ": [0.03, 0.02, 0.0], "X": [0.03, 0.02, 0.0], "L": [0.16, 0.16, 0.13, 0.15], "Γ": [0.42]}, "splitting_of_top_two_valence_bands_from_its_parents_under_this_strain_eV": 0.007, "small_cells_own_highest_level_above_the_valence_edge_eV": 0.005, "structure_before_relaxing": {"cell_A": [[8.639, 0.0, 0.0], [0.0, 12.218, 0.0], [0.0, 0.0, 8.651]], "symbols": ["Al", "P", "Al", "Sb", "Al", "Sb", "Ga", "Sb", "Al", "Sb", "Al", "Sb", "Al", "Sb", "Al", "Sb", "Al", "Sb", "Al", "Sb", "Al", "Sb", "Al", "Sb", "Al", "Sb", "Al", "Sb", "Ga", "Sb", "Al", "Sb"], "positions_A": [[0.0, 0.0, 1.081], [0.0, 1.527, 3.244], [2.16, 3.054, 3.244], [2.16, 4.582, 1.081], [0.0, 0.0, 5.407], [0.0, 1.527, 7.569], [2.16, 3.054, 7.569], [2.16, 4.582, 5.407], [0.0, 6.109, 1.081], [0.0, 7.636, 3.244], [2.16, 9.164, 3.244], [2.16, 10.691, 1.081], [0.0, 6.109, 5.407], [0.0, 7.636, 7.569], [2.16, 9.164, 7.569], [2.16, 10.691, 5.407], [4.32, 0.0, 1.081], [4.32, 1.527, 3.244], [6.48, 3.054, 3.244], [6.48, 4.582, 1.081], [4.32, 0.0, 5.407], [4.32, 1.527, 7.569], [6.48, 3.054, 7.569], [6.48, 4.582, 5.407], [4.32, 6.109, 1.081], [4.32, 7.636, 3.244], [6.48, 9.164, 3.244], [6.48, 10.691, 1.081], [4.32, 6.109, 5.407], [4.32, 7.636, 7.569], [6.48, 9.164, 7.569], [6.48, 10.691, 5.407]]}, "structure_after_relaxing": {"cell_A": [[8.639, 0.0, 0.0], [0.0, 12.218, 0.0], [0.0, 0.0, 8.651]], "symbols": ["Al", "P", "Al", "Sb", "Al", "Sb", "Ga", "Sb", "Al", "Sb", "Al", "Sb", "Al", "Sb", "Al", "Sb", "Al", "Sb", "Al", "Sb", "Al", "Sb", "Al", "Sb", "Al", "Sb", "Al", "Sb", "Ga", "Sb", "Al", "Sb"], "positions_A": [[0.003, 0.132, 1.235], [0.0, 1.529, 3.246], [2.006, 2.926, 3.247], [2.135, 4.528, 1.106], [0.003, 0.133, 5.252], [0.008, 1.522, 7.567], [2.152, 3.058, 7.567], [2.141, 4.537, 5.385], [0.002, 6.101, 1.079], [0.002, 7.633, 3.243], [2.162, 9.165, 3.247], [2.13, 10.731, 1.106], [0.001, 6.106, 5.41], [-0.0, 7.639, 7.571], [2.14, 9.201, 7.566], [2.127, 10.735, 5.382], [4.316, 0.006, 1.09], [4.32, 1.543, 3.245], [6.634, 2.929, 3.248], [6.505, 4.535, 1.116], [4.316, 0.006, 5.399], [4.311, 1.534, 7.57], [6.486, 3.058, 7.569], [6.499, 4.544, 5.378], [4.318, 6.061, 1.099], [4.319, 7.623, 3.247], [6.478, 9.167, 3.246], [6.509, 10.736, 1.103], [4.318, 6.065, 5.383], [4.32, 7.626, 7.56], [6.499, 9.202, 7.566], [6.511, 10.739, 5.384]]}}, "superlattice_before_relaxing": {"cell_A": [[8.639, 0.0, 0.0], [0.0, 12.218, 0.0], [0.0, 0.0, 34.505]], "symbols": ["Mg", "S", "Mg", "S", "Mg", "Te", "Mg", "Te", "Mg", "S", "Mg", "S", "Mg", "Te", "Mg", "S", "Mg", "Te", "Mg", "Te", "Mg", "Te", "Mg", "Te", "Mg", "S", "Mg", "S", "Mg", "Te", "Mg", "Te", "Mg", "S", "Mg", "S", "Mg", "Te", "Mg", "Te", "Mg", "S", "Mg", "S", "Mg", "Te", "Mg", "S", "Mg", "Te", "Mg", "Te", "Mg", "Te", "Mg", "Te", "Mg", "S", "Mg", "S", "Mg", "Te", "Mg", "Te", "Al", "P", "Al", "Sb", "Al", "Sb", "Ga", "Sb", "Al", "Sb", "Al", "Sb", "Al", "Sb", "Al", "Sb", "Al", "Sb", "Al", "Sb", "Al", "Sb", "Al", "Sb", "Al", "Sb", "Al", "Sb", "Ga", "Sb", "Al", "Sb", "Al", "P", "Al", "Sb", "Al", "Sb", "Ga", "Sb", "Al", "Sb", "Al", "Sb", "Al", "Sb", "Al", "Sb", "Al", "Sb", "Al", "Sb", "Al", "Sb", "Al", "Sb", "Al", "Sb", "Al", "Sb", "Ga", "Sb", "Al", "Sb"], "positions_A": [[0.006, 12.01, 1.262], [0.075, 1.404, 3.157], [1.966, 3.015, 3.042], [2.117, 4.641, 1.178], [0.221, 12.186, 5.167], [0.054, 1.398, 7.572], [2.138, 3.24, 7.739], [2.147, 4.628, 5.307], [0.17, 6.165, 1.262], [0.076, 7.759, 3.154], [2.173, 9.175, 3.206], [2.123, 10.643, 1.18], [0.005, 6.365, 5.186], [0.064, 7.728, 7.591], [2.126, 9.532, 7.534], [2.131, 10.614, 5.272], [4.316, 11.849, 1.148], [4.259, 1.465, 3.176], [6.678, 2.8, 3.211], [6.484, 4.643, 1.15], [4.144, 12.019, 5.332], [4.231, 1.387, 7.593], [6.454, 3.023, 7.514], [6.494, 4.643, 5.281], [4.107, 6.134, 1.269], [4.27, 7.764, 3.141], [6.505, 8.969, 3.037], [6.517, 10.645, 1.205], [4.314, 6.356, 5.164], [4.257, 7.755, 7.588], [6.507, 9.341, 7.737], [6.542, 10.626, 5.277], [0.006, 12.01, 9.864], [0.075, 1.404, 11.759], [1.966, 3.015, 11.644], [2.117, 4.641, 9.78], [0.221, 12.186, 13.769], [0.054, 1.398, 16.174], [2.138, 3.24, 16.341], [2.147, 4.628, 13.909], [0.17, 6.165, 9.864], [0.076, 7.759, 11.756], [2.173, 9.175, 11.808], [2.123, 10.643, 9.782], [0.005, 6.365, 13.788], [0.064, 7.728, 16.193], [2.126, 9.532, 16.135], [2.131, 10.614, 13.874], [4.316, 11.849, 9.749], [4.259, 1.465, 11.778], [6.678, 2.8, 11.813], [6.484, 4.643, 9.752], [4.144, 12.019, 13.934], [4.231, 1.387, 16.195], [6.454, 3.023, 16.115], [6.494, 4.643, 13.883], [4.107, 6.134, 9.871], [4.27, 7.764, 11.742], [6.505, 8.969, 11.639], [6.517, 10.645, 9.807], [4.314, 6.356, 13.765], [4.257, 7.755, 16.19], [6.507, 9.341, 16.339], [6.542, 10.626, 13.879], [0.003, 0.132, 18.439], [0.0, 1.529, 20.449], [2.006, 2.926, 20.45], [2.135, 4.528, 18.31], [0.003, 0.133, 22.456], [0.008, 1.522, 24.771], [2.152, 3.058, 24.771], [2.141, 4.537, 22.588], [0.002, 6.101, 18.282], [0.002, 7.633, 20.447], [2.162, 9.165, 20.45], [2.13, 10.731, 18.31], [0.001, 6.106, 22.614], [8.639, 7.639, 24.775], [2.14, 9.201, 24.77], [2.127, 10.735, 22.585], [4.316, 0.006, 18.294], [4.32, 1.543, 20.449], [6.634, 2.929, 20.452], [6.505, 4.535, 18.319], [4.316, 0.006, 22.603], [4.311, 1.534, 24.774], [6.486, 3.058, 24.773], [6.499, 4.544, 22.582], [4.318, 6.061, 18.303], [4.319, 7.623, 20.451], [6.478, 9.167, 20.45], [6.509, 10.736, 18.307], [4.318, 6.065, 22.587], [4.32, 7.626, 24.764], [6.499, 9.202, 24.77], [6.511, 10.739, 22.588], [0.003, 0.132, 27.09], [0.0, 1.529, 29.1], [2.006, 2.926, 29.101], [2.135, 4.528, 26.961], [0.003, 0.133, 31.107], [0.008, 1.522, 33.422], [2.152, 3.058, 33.421], [2.141, 4.537, 31.239], [0.002, 6.101, 26.933], [0.002, 7.633, 29.098], [2.162, 9.165, 29.101], [2.13, 10.731, 26.96], [0.001, 6.106, 31.265], [8.639, 7.639, 33.425], [2.14, 9.201, 33.421], [2.127, 10.735, 31.236], [4.316, 0.006, 26.945], [4.32, 1.543, 29.1], [6.634, 2.929, 29.103], [6.505, 4.535, 26.97], [4.316, 0.006, 31.254], [4.311, 1.534, 33.424], [6.486, 3.058, 33.424], [6.499, 4.544, 31.232], [4.318, 6.061, 26.954], [4.319, 7.623, 29.102], [6.478, 9.167, 29.101], [6.509, 10.736, 26.958], [4.318, 6.065, 31.238], [4.32, 7.626, 33.415], [6.499, 9.202, 33.421], [6.511, 10.739, 31.238]]}, "superlattice_after_relaxing": {"cell_A": [[8.639, 0.0, 0.0], [0.0, 12.218, 0.0], [0.0, 0.0, 34.505]], "symbols": ["Mg", "S", "Mg", "S", "Mg", "Te", "Mg", "Te", "Mg", "S", "Mg", "S", "Mg", "Te", "Mg", "S", "Mg", "Te", "Mg", "Te", "Mg", "Te", "Mg", "Te", "Mg", "S", "Mg", "S", "Mg", "Te", "Mg", "Te", "Mg", "S", "Mg", "S", "Mg", "Te", "Mg", "Te", "Mg", "S", "Mg", "S", "Mg", "Te", "Mg", "S", "Mg", "Te", "Mg", "Te", "Mg", "Te", "Mg", "Te", "Mg", "S", "Mg", "S", "Mg", "Te", "Mg", "Te", "Al", "P", "Al", "Sb", "Al", "Sb", "Ga", "Sb", "Al", "Sb", "Al", "Sb", "Al", "Sb", "Al", "Sb", "Al", "Sb", "Al", "Sb", "Al", "Sb", "Al", "Sb", "Al", "Sb", "Al", "Sb", "Ga", "Sb", "Al", "Sb", "Al", "P", "Al", "Sb", "Al", "Sb", "Ga", "Sb", "Al", "Sb", "Al", "Sb", "Al", "Sb", "Al", "Sb", "Al", "Sb", "Al", "Sb", "Al", "Sb", "Al", "Sb", "Al", "Sb", "Al", "Sb", "Ga", "Sb", "Al", "Sb"], "positions_A": [[0.01, 11.933, 1.085], [0.081, 1.228, 3.073], [1.985, 2.83, 2.903], [2.135, 4.481, 1.052], [0.212, 12.031, 5.1], [0.067, 1.234, 7.505], [2.154, 3.073, 7.597], [2.142, 4.457, 5.166], [0.209, 6.05, 1.188], [0.067, 7.615, 3.106], [2.158, 9.004, 3.151], [2.133, 10.495, 1.075], [0.011, 6.204, 5.121], [0.057, 7.563, 7.519], [2.122, 9.357, 7.458], [2.12, 10.457, 5.201], [4.315, 11.781, 0.954], [4.261, 1.269, 3.104], [6.677, 2.608, 3.157], [6.496, 4.532, 1.147], [4.132, 11.855, 5.28], [4.254, 1.234, 7.527], [6.481, 2.866, 7.443], [6.495, 4.479, 5.202], [4.103, 6.027, 1.191], [4.256, 7.614, 3.102], [6.484, 8.802, 2.917], [6.507, 10.492, 1.032], [4.306, 6.185, 5.112], [4.258, 7.589, 7.522], [6.505, 9.186, 7.609], [6.532, 10.473, 5.149], [0.008, 11.844, 9.801], [0.072, 1.227, 11.721], [1.976, 2.822, 11.492], [2.136, 4.465, 9.645], [0.193, 12.018, 13.757], [0.021, 1.345, 16.146], [2.148, 3.103, 16.086], [2.134, 4.501, 13.698], [0.192, 5.987, 9.785], [0.061, 7.605, 11.663], [2.153, 9.008, 11.693], [2.124, 10.489, 9.69], [-0.007, 6.214, 13.688], [0.031, 7.558, 16.132], [2.121, 9.353, 16.002], [2.118, 10.45, 13.774], [4.317, 11.692, 9.68], [4.261, 1.279, 11.75], [6.675, 2.632, 11.749], [6.499, 4.472, 9.686], [4.141, 11.835, 13.918], [4.296, 1.351, 16.109], [6.487, 3.052, 16.121], [6.49, 4.504, 13.792], [4.123, 5.96, 9.803], [4.256, 7.605, 11.671], [6.483, 8.806, 11.502], [6.514, 10.487, 9.687], [4.312, 6.19, 13.691], [4.275, 7.565, 16.161], [6.495, 9.224, 16.228], [6.529, 10.445, 13.757], [0.017, 0.225, 18.631], [0.002, 1.71, 20.554], [2.005, 3.105, 20.561], [2.133, 4.62, 18.386], [0.004, 0.292, 22.542], [0.008, 1.687, 24.849], [2.153, 3.223, 24.878], [2.139, 4.708, 22.699], [0.012, 6.169, 18.41], [-0.002, 7.797, 20.505], [2.159, 9.329, 20.513], [2.12, 10.858, 18.36], [0.001, 6.277, 22.683], [8.64, 7.813, 24.845], [2.141, 9.374, 24.861], [2.128, 10.89, 22.663], [4.307, 0.097, 18.462], [4.321, 1.731, 20.532], [6.637, 3.114, 20.542], [6.508, 4.637, 18.372], [4.315, 0.167, 22.668], [4.31, 1.694, 24.841], [6.484, 3.22, 24.859], [6.501, 4.713, 22.678], [4.309, 6.119, 18.45], [4.321, 7.79, 20.515], [6.479, 9.341, 20.556], [6.52, 10.893, 18.428], [4.318, 6.233, 22.656], [4.319, 7.797, 24.837], [6.498, 9.371, 24.884], [6.511, 10.9, 22.702], [0.005, 0.297, 27.159], [-0.0, 1.708, 29.147], [2.007, 3.101, 29.204], [2.134, 4.705, 27.064], [0.011, 0.319, 31.137], [0.011, 1.588, 33.48], [2.155, 3.141, 33.502], [2.142, 4.708, 31.365], [0.001, 6.276, 27.003], [-0.001, 7.795, 29.176], [2.16, 9.327, 29.22], [2.13, 10.892, 27.065], [0.001, 6.288, 31.356], [8.653, 7.771, 33.536], [2.136, 9.327, 33.526], [2.125, 10.911, 31.354], [4.315, 0.169, 27.01], [4.322, 1.722, 29.143], [6.635, 3.11, 29.177], [6.505, 4.71, 27.045], [4.306, 0.197, 31.292], [4.306, 1.593, 33.528], [6.48, 3.101, 33.427], [6.499, 4.71, 31.321], [4.319, 6.235, 27.024], [4.32, 7.79, 29.173], [6.479, 9.339, 29.232], [6.509, 10.9, 27.076], [4.318, 6.25, 31.317], [4.302, 7.77, 33.506], [6.499, 9.296, 33.518], [6.511, 10.923, 31.375]]}, "run_times": ["r²SCAN+rVV10 relaxation of a strained layer in VASP, 2 runs (32 atoms): 1,136 to 4,332 s each on 16 vCPUs (AMD EPYC).", "r²SCAN and HSE06 levels of a strained layer in VASP, 2 runs (32 atoms): 732 to 1,120 s each on 16 vCPUs (AMD EPYC).", "r²SCAN levels of a strained layer, without and with spin–orbit coupling, in VASP, 2 runs (32 atoms): 504 to 589 s each on 16 vCPUs (AMD EPYC).", "r²SCAN relaxation of the superlattice in VASP (128 atoms): 2,339 s on 60 vCPUs (AMD EPYC)."]}